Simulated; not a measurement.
{"formula": "LaCoRu2B2", "space_group": "Cmmm", "property": "relaxed structure and formation energy", "method": {"name": "r²SCAN", "program": "dft", "known_error": "On magnetic metals in our tests, it missed measured formation enthalpies by 0.08 eV per atom and volumes by 2% on average. Its competing phases and elements may have used any of our builds. Put on one zero, their energies agreed within 0.13 meV per atom in nine of ten, but about one magnetic run in fifty ended in another state."}, "notes": ["A learned potential took the relaxation's first steps, and DFT finished it. No distortion of lower symmetry was looked for, except any that an order of spins or orbitals brings, so the crystal may be unstable against one.", "The hull is built from a list of measured and predicted phases of these elements, in the same method. Most of those were relaxed by a learned potential and then loosely by DFT, which in a few left the potential's cell as it was.", "In our tests the cohesive energies of 22 transition metals missed by 0.4 eV per atom on average, and a compound carries its elements' errors in proportion.", "The states at the Fermi level are averaged over about 0.1 eV.", "Our list of phases has no other structure of this formula, so none was compared.", "r²SCAN puts the magnetic metals Cr, Fe and Co too low in energy beside many of their compounds, so one that has been made can seem unstable, most of all where that element is among its competing phases. In our tests, the formation energies of CoSb, Co₂P, Zr₂Co, HfCo₂, FeGe, FeSi and Cr₃Si lay about 0.1 to 0.2 eV per atom above measured ones, but those of Pt's alloys with Cr or Fe (CrPt₃, FePt, FePt₃ and Fe₃Pt) lay about as far below.", "r²SCAN can give a metal moments that are too large, or that the real one lacks, and can choose the wrong order."], "structure": {"cell": {"a": 5.59, "b": 9.177, "c": 3.008}, "sites": [["La", "2a", 0, 0, 0], ["Co", "2c", 0.5, 0, 0.5], ["Ru", "4f", 0.25, 0.25, 0.5], ["B", "4i", 0, 0.3396, 0]], "relaxed_in": "r²SCAN", "before_relaxation": {"source": "a calculated one, made by putting other elements into a structure from the Materials Project or the Crystallography Open Database and relaxing it with the learned potential PET-OMat", "space_group": "Cmmm", "cell": {"a": 5.582, "b": 9.237, "c": 3.027}, "sites": [["La", "2a", 0, 0, 0], ["Co", "2c", 0.5, 0, 0.5], ["Ru", "4f", 0.25, 0.25, 0.5], ["B", "4i", 0, 0.3391, 0]]}}, "values": {"formation_energy_eV_per_atom": -0.395, "energy_above_hull_meV_per_atom": 99, "cohesive_energy_eV_per_atom": 6.0, "band_gap_eV": 0.0, "states_at_fermi_level_per_eV_per_atom": 0.56, "unenhanced_sommerfeld_coefficient_mJ_per_K2_per_mol_of_atoms": 1.31, "density_g_per_cm3": 9.07, "volume_Å3_per_atom": 12.86, "magnetic_order": "antiferromagnetic", "kind_of_order_is_decided_in_this_method": true, "net_moment_μB_per_formula_unit": 0.0, "dimensions_of_bonding": 3, "is_polar": false, "nearest_neighbours_Å": {"Co–B": 2.1, "Ru–B": 2.21, "La–La": 3.01}, "neighbours": {"La": "2 La at 3.01 Å, 8 Ru at 3.08 Å, 6 B (2 at 3.12 and 4 at 3.16 Å) and 4 Co at 3.17 Å", "Co": "4 B at 2.10 Å, 4 Ru at 2.69 Å, 2 Co at 3.01 Å and 4 La at 3.17 Å", "Ru": "4 B at 2.21 Å, 2 Co at 2.69 Å, 4 Ru (2 at 2.79 and 2 at 3.01 Å) and 4 La at 3.08 Å", "B": "2 Co at 2.10 Å, 4 Ru at 2.21 Å and 3 La (1 at 3.12 and 2 at 3.16 Å)"}, "lowest_mixture_of_other_formulas": [{"formula": "LaRu2B2", "space_group": "Fddd", "share_of_atoms": 0.833, "formation_energy_eV_per_atom": -0.593, "structure_is_by_analogy": true}, {"formula": "Co", "share_of_atoms": 0.167}], "energy_above_that_mixture_meV_per_atom": 99}, "notes_on_the_results": {"notes": ["The formation energy is relative to double hcp La, ferromagnetic fcc Co (lower in r²SCAN than its usual form), hcp Ru and α-rhombohedral B."]}, "run_times": {"relaxation_and_ground_state": ["r²SCAN single point, 15 runs: from 6 s (6 atoms, 540 k-points, light settings) to 1.9 min (24 atoms, 180 k-points, spin-polarised, light settings) on 4 vCPUs, summing to 8.2 min.", "r²SCAN single point (24 atoms, 176 k-points, spin-polarised, light settings): 4 s on one H100 GPU.", "r²SCAN relaxation (6 atoms, 480 k-points, spin-polarised, 6 steps): 17 s on 4 vCPUs (Intel Xeon 6975P-C).", "r²SCAN relaxation (12 atoms, 576 k-points, spin-polarised, 4 steps): 26 s on 16 vCPUs (AMD EPYC).", "r²SCAN single point (12 atoms, 300 k-points, spin-polarised, light settings): 2.7 min on 4 vCPUs (Intel Xeon 6975P-C).", "r²SCAN single point (24 atoms, 180 k-points, spin-polarised, light settings): 7.7 min on 16 vCPUs (Intel Xeon 6975P-C).", "r²SCAN single point with band energies (12 atoms, 576 k-points, bands at 404 k-points, spin-polarised): 32 s on 16 vCPUs (AMD EPYC).", "Together these used 3.1 vCPU-hours and 4 s of an H100."]}}